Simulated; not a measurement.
{"stack_from_the_bottom_up": "Cu(111) | about 10 Å of melt-quenched W2B | Cu(111)", "subject": "The electrical resistance and the adhesion of a thin melt-quenched film between two conductors, as at the floor of a via in a chip's wiring.", "series": ["Conductors on both sides of about 10 Å of melt-quenched W2B (what changes is the conductor)", "Liners between two crystals of Cu(111) (what changes is the liner, which is one sheet, a film of about 1 nm, or a few such films)"], "method": {"structure": "Plane-wave PAW r²SCAN in our DFT code, at 0 K, with a smooth cutoff centred on 450 eV and no spin–orbit coupling. The slab has 200 atoms and 78 Å², with vacuum beyond it and a dipole correction. Its crystals share one plane lattice, at which each bulk was relaxed along the normal. Each lead's outer planes keep that bulk's spacing, and the upper ones move as one block. The rest was relaxed with 10 k-points in the plane and 0.2 eV of Gaussian smearing, without spin.", "search": "The film's atoms were placed at random and heated to 4750 K between frozen leads, at a chosen density, on the learned potential PET-MAD-XS. It was cooled at once or within up to 7 ps (with every mass set to 40 u), and then briefly warmed to 700 K with the leads and its thickness free. Of 45 such quenches, PET-MAD picked the lowest that kept both leads whole and were nowhere much ordered, or else the least ordered. r²SCAN relaxed 3, which can order one further, and its lowest is given. So they're small samples of a very fast quench, chosen against order, and neither the film's lowest form nor a deposited film.", "resistance": "Landauer transmission at zero bias between two semi-infinite perfect crystals, from plane-wave PAW DFT in our DFT code, in r²SCAN, PBEsol and LAK (the meta-GGA of Lebeda, Aschebrock and Kümmel), all on one structure. The junction's potential comes from a slab of 340 atoms, with about 15 Å or more of each crystal, k-points that span 38 Å or more, a Gaussian smearing of 0.1 eV and no search for lower electronic states. Each crystal's potential comes from a bulk run of its own. The plane waves fade out smoothly around 450 eV in r²SCAN, 360 eV in PBEsol and 570 eV in LAK. The conductance per area, G, is averaged over the electrons' energies at 300 K, with the atoms at rest, and is summed over 74 inequivalent k-points in r²SCAN, on a fixed mesh of 12×12. With G₁ and G₂ the perfect crystals' ballistic conductances, the specific resistance is 1/G − (1/G₁ + 1/G₂)/2, a formula that takes the arriving electrons' directions to be randomised. 1 fΩ m² is 10⁻¹⁵ Ω m².", "adhesion": "The stack is parted at the weakest rigid cut that was found, which may run through the film, along one of its faces or just inside a lead. The rigid work of separation leaves each half's atoms as they were. The potentials ranked 103 partings, and r²SCAN their best 3. The relaxed work is the same cut's, and is lowered by any energy that the quenched film frees by rearranging, so that cut or another may relax to much less. The whole film is also parted rigidly from each lead, which strips off any of its light atoms that have bonded to that lead, and can leave one with no neighbour. Each half keeps the stack's plane lattice, and for the relaxed work was shaken and relaxed by r²SCAN, with no search for reconstructions. The energies are single points with 22 k-points and 0.15 eV of smearing, extrapolated to none, each with a search for lower electronic states, which tries other magnetic orders in r²SCAN only. PBEsol and RPBE use r²SCAN's structures, scaled evenly to their own mean volume of the two leads."}, "checks_and_errors": {"resistance": "This method missed its lab check. On sharp joins of 27 pairs of elemental metals, the main method differed from the resistances measured in cold, mostly sputtered multilayers by a factor of 1.8 on average, with 16 too high, and several off by over threefold. A magnet counted by a quarter of the sum of its two spins' resistances. Without the 4 pairs that mix most in those samples the mean factor was 1.6. Where two pairs' measurements differ by over 75%, it ordered them rightly 83% of the time. Through a layer of h-BN it was many orders of magnitude under the one measurement, whose transferred sheet may not have been in clean contact. We found no usable measurement for a conducting liner, a residue or a compound's join. As a second code, SIESTA with TBtrans repeated 88 of our smaller junctions in PBEsol, on the same structures and by the same formula. Of those, 53 had a liner or residue, and 81 were drawn at random. It gave no result on 2 more. It hadn't finished 2 more. Our DFT code's whole resistance differed from SIESTA's by a median 1.9%, and by at most 17%.", "adhesion": "Works of adhesion missed our lab check, on 12 similar pairs, nearly all with Cu. Clean cells at 0 K differed from the measurements, most of which were made hot, by 99% of their size on average (10 too high).", "our_tests_of_these_stacks": "In 12 stacks without a quenched film, longer leads with refined k-points moved the resistance by under 4%, but by 9% through graphene, and in eight denser k-points moved the work by under 1%. The other samples show how much the arrangement matters. No wider repeat or slower quench was tried.", "limits": "Each sample is one small periodic patch, whose atoms are at rest. Semilocal functionals can make an oxide or a nitride conduct too well."}, "layers_in_r²SCAN": {"lower Cu": {"crystal": "fcc", "surface_cells": 14, "principal_strains_in_the_plane_percent": [0.0, 0.0], "strain_along_the_normal_percent": 0.0}, "W2B": {"atoms": {"W": 40, "B": 20}, "atoms_per_nm2": 77.4, "range_of_their_heights_A": 8.68}, "upper Cu": {"crystal": "fcc", "surface_cells": 14, "principal_strains_in_the_plane_percent": [0.0, 0.0], "strain_along_the_normal_percent": 0.0, "least_angle_between_its_closest_rows_and_those_of_the_crystal_below_deg": 0, "orientation": "the lower lead's"}}, "resistance": {"by_method": {"r²SCAN": {"specific_resistance_fOhm_m2": 2.28, "conductance_per_fOhm_m2": 0.3149, "perfect_crystal's_ballistic_conductance_per_fOhm_m2": 1.12, "percent_of_channels_reflected": 71.8, "change_in_the_resistance_on_every_other_k_point_percent": 0.1}, "PBEsol": {"specific_resistance_fOhm_m2": 2.19, "conductance_per_fOhm_m2": 0.3242, "perfect_crystal's_ballistic_conductance_per_fOhm_m2": 1.11, "percent_of_channels_reflected": 70.9, "change_in_the_resistance_on_every_other_k_point_percent": 0.1}, "LAK": {"specific_resistance_fOhm_m2": 2.39, "conductance_per_fOhm_m2": 0.304, "perfect_crystal's_ballistic_conductance_per_fOhm_m2": 1.12, "percent_of_channels_reflected": 72.7, "change_in_the_resistance_on_every_other_k_point_percent": -0.1}}, "range_across_methods_as_percent_of_their_mean": 9.0, "what_it_adds_to_a_via_of_10_by_10_nm_in_r²SCAN_ohm": 22.8}, "adhesion": {"the weakest cut": {"rigid_work_of_separation_J_m2": {"r²SCAN": 3.09, "PBEsol": 3.24, "RPBE": 2.19}, "relaxed_work_of_separation_J_m2": {"r²SCAN": 3.04, "PBEsol": 3.2, "RPBE": 2.15}, "where": "The cut leaves the film whole, and tears 28 Cu from the lower lead (whose planes have 14).", "work_functions_of_the_relaxed_faces_in_r²SCAN_eV": {"lower half": 4.82, "upper half": 4.76}}, "lower Cu | W2B": {"rigid_work_of_parting_the_whole_film_from_that_lead_J_m2": {"r²SCAN": 3.83, "PBEsol": 4.06, "RPBE": 3.14}}, "W2B | upper Cu": {"rigid_work_of_parting_the_whole_film_from_that_lead_J_m2": {"r²SCAN": 3.56, "PBEsol": 3.88, "RPBE": 2.93}}}, "other_samples": [{"r²SCAN_energy_over_the_given_form_J_m2": 0.258, "r²SCAN_specific_resistance_fOhm_m2": 2.35, "r²SCAN_rigid_work_of_separation_J_m2": 3.04, "r²SCAN_relaxed_work_of_separation_J_m2": 2.8, "notes": ["The film is disordered, apart from any layering.", "The cut leaves the film whole, and tears 14 Cu from the lower lead (whose planes have 14).", "As the halves relaxed, none of the film's 60 atoms moved by over 0.5 Å, and the furthest went 0.3 Å."]}, {"r²SCAN_energy_over_the_given_form_J_m2": 0.268, "r²SCAN_specific_resistance_fOhm_m2": 2.25, "r²SCAN_rigid_work_of_separation_J_m2": 3.12, "r²SCAN_relaxed_work_of_separation_J_m2": 3.11, "notes": ["The film is disordered, apart from any layering.", "The cut leaves the film whole, and tears 28 Cu from the lower lead (whose planes have 14).", "As the halves relaxed, none of the film's 60 atoms moved by over 0.5 Å, and the furthest went 0.0 Å."]}], "bonds_and_charges_in_r²SCAN": {"W2B": {"its_atoms": {"W": {"atoms": 40, "mean_bader_charge_e": 0.49}, "B": {"atoms": 20, "mean_bader_charge_e": -0.92}}, "their_neighbours": {"B-B": {"shortest_A": 1.7, "within_2.02_A": {"for_each_atom": 0.5, "mean_A": 1.81}}, "B-Cu": {"shortest_A": 2.08, "within_2.59_A": {"for_each_atom": 1.1, "mean_A": 2.26}}, "B-W": {"shortest_A": 2.17, "within_2.75_A": {"for_each_atom": 6.3, "mean_A": 2.35}}, "W-B": {"shortest_A": 2.17, "within_2.75_A": {"for_each_atom": 3.1, "mean_A": 2.35}}, "W-Cu": {"shortest_A": 2.47, "within_3.32_A": {"for_each_atom": 1.6, "mean_A": 2.84}}, "W-W": {"shortest_A": 2.51, "within_3.48_A": {"for_each_atom": 9.8, "mean_A": 2.95}}}, "the_leads'_atoms_that_it_touches_beyond_that_range": {"Cu": {"atoms": 28, "mean_bader_charge_e": -0.03}}}, "the leads' deeper relaxed planes": {"lower Cu": {"Cu": {"atoms": 28, "mean_bader_charge_e": 0.0}}, "upper Cu": {"Cu": {"atoms": 28, "mean_bader_charge_e": 0.0}}}, "net_bader_charge_e_per_nm2": {"lower Cu": -1.5, "W2B": 1.4, "upper Cu": 0.1}}, "notes": ["The film is disordered, apart from any layering: in its most ordered slice of 16 heavy atoms, the strongest Bragg peak off the normal has 0.78 of a lattice's amplitude, against 0.71 for random places.", "Of its 20 B atoms, the lower lead bonds to 2 and the upper to 6. So its formula is only what was put in, and its own metal has less B to itself than in bulk W2B.", "As the halves relaxed, none of the film's 60 atoms moved by over 0.5 Å, and the furthest went 0.2 Å."], "structure": {"about": "The relaxed slab. Its first 28 atoms and its next 28 are perfect crystal, which the lower and the upper lead continue.", "cell_A": [[8.7585, 0.0, 0.0], [2.1896, 8.8493, 0.0], [0.0, 0.0, 42.0]], "atoms_A": [["Cu", 5.839, 5.057, 8.564], ["Cu", 5.839, 7.585, 8.564], ["Cu", 3.649, 1.264, 8.564], ["Cu", 3.649, 3.793, 8.564], ["Cu", 3.649, 6.321, 8.564], ["Cu", 1.46, 0.0, 8.564], ["Cu", 1.46, 2.528, 8.564], ["Cu", 1.46, 5.057, 8.564], ["Cu", 10.218, 7.585, 8.564], ["Cu", 8.029, 1.264, 8.564], ["Cu", 8.029, 3.793, 8.564], ["Cu", 8.029, 6.321, 8.564], ["Cu", 5.839, 0.0, 8.564], ["Cu", 5.839, 2.528, 8.564], ["Cu", 5.109, 6.321, 6.5], ["Cu", 2.92, 0.0, 6.5], ["Cu", 2.92, 2.528, 6.5], ["Cu", 2.92, 5.057, 6.5], ["Cu", 2.92, 7.585, 6.5], ["Cu", 0.73, 1.264, 6.5], ["Cu", 9.488, 3.793, 6.5], ["Cu", 9.488, 6.321, 6.5], ["Cu", 7.299, 0.0, 6.5], ["Cu", 7.299, 2.528, 6.5], ["Cu", 7.299, 5.057, 6.5], ["Cu", 7.299, 7.585, 6.5], ["Cu", 5.109, 1.264, 6.5], ["Cu", 5.109, 3.793, 6.5], ["Cu", 9.795, 8.219, 33.077], ["Cu", 7.605, 1.898, 33.077], ["Cu", 7.605, 4.427, 33.077], ["Cu", 7.605, 6.955, 33.077], ["Cu", 5.415, 0.634, 33.077], ["Cu", 5.415, 3.163, 33.077], ["Cu", 5.415, 5.691, 33.077], ["Cu", 5.415, 8.219, 33.077], ["Cu", 3.226, 1.898, 33.077], ["Cu", 3.226, 4.427, 33.077], ["Cu", 3.226, 6.955, 33.077], ["Cu", 1.036, 0.634, 33.077], ["Cu", 1.036, 3.163, 33.077], ["Cu", 9.795, 5.691, 33.077], ["Cu", 1.766, 6.955, 35.141], ["Cu", 8.335, 0.634, 35.141], ["Cu", 8.335, 3.163, 35.141], ["Cu", 8.335, 5.691, 35.141], ["Cu", 8.335, 8.219, 35.141], ["Cu", 6.145, 1.898, 35.141], ["Cu", 6.145, 4.427, 35.141], ["Cu", 6.145, 6.955, 35.141], ["Cu", 3.956, 0.634, 35.141], ["Cu", 3.956, 3.163, 35.141], ["Cu", 3.956, 5.691, 35.141], ["Cu", 3.956, 8.219, 35.141], ["Cu", 1.766, 1.898, 35.141], ["Cu", 1.766, 4.427, 35.141], ["Cu", 8.108, 1.195, 14.547], ["Cu", 8.144, 3.667, 15.192], ["Cu", 7.986, 6.225, 14.868], ["Cu", 5.75, 0.036, 14.741], ["Cu", 5.938, 2.519, 14.913], ["Cu", 5.798, 5.072, 14.972], ["Cu", 5.876, 7.613, 14.894], ["Cu", 3.676, 1.452, 14.607], ["Cu", 3.628, 3.865, 14.701], ["Cu", 3.586, 6.38, 14.906], ["Cu", 3.779, 8.772, 14.618], ["Cu", 1.447, 2.42, 14.482], ["Cu", 1.459, 5.059, 14.775], ["Cu", 10.081, 7.588, 15.118], ["Cu", 7.315, 2.55, 12.704], ["Cu", 7.274, 5.034, 12.803], ["Cu", 7.278, 7.551, 12.736], ["Cu", 5.152, 1.287, 12.653], ["Cu", 5.13, 3.802, 12.756], ["Cu", 5.08, 6.326, 12.819], ["Cu", 2.982, 0.007, 12.642], ["Cu", 2.932, 2.582, 12.557], ["Cu", 2.889, 5.085, 12.688], ["Cu", 2.863, 7.555, 12.727], ["Cu", 0.749, 1.205, 12.531], ["Cu", 9.451, 3.824, 12.684], ["Cu", 9.452, 6.332, 12.776], ["Cu", 9.458, 8.809, 12.669], ["Cu", 6.568, 3.809, 10.648], ["Cu", 6.545, 6.318, 10.67], ["Cu", 4.4, -0.007, 10.611], ["Cu", 4.409, 2.545, 10.604], ["Cu", 4.376, 5.065, 10.659], ["Cu", 4.369, 7.578, 10.655], ["Cu", 2.214, 1.265, 10.57], ["Cu", 2.175, 3.82, 10.591], ["Cu", 2.164, 6.324, 10.631], ["Cu", 2.177, 8.823, 10.588], ["Cu", 8.758, 2.547, 10.608], ["Cu", 8.735, 5.078, 10.648], ["Cu", 8.741, 7.579, 10.634], ["Cu", 6.59, 1.273, 10.616], ["Cu", 5.403, 2.976, 26.779], ["Cu", 5.534, 5.691, 26.839], ["Cu", 5.273, 8.188, 26.994], ["Cu", 3.204, 1.855, 26.771], ["Cu", 3.404, 4.407, 26.955], ["Cu", 3.134, 6.847, 27.04], ["Cu", 1.024, 0.743, 26.923], ["Cu", 1.121, 3.312, 26.971], ["Cu", 9.687, 5.669, 26.956], ["Cu", 9.836, 8.3, 26.856], ["Cu", 7.69, 1.998, 26.979], ["Cu", 7.524, 4.356, 26.338], ["Cu", 7.649, 6.934, 26.677], ["Cu", 5.344, 0.5, 26.662], ["Cu", 6.148, 1.839, 28.916], ["Cu", 6.168, 4.361, 28.82], ["Cu", 6.158, 6.947, 28.922], ["Cu", 3.961, 0.637, 28.912], ["Cu", 3.989, 3.123, 28.958], ["Cu", 4.02, 5.683, 29.019], ["Cu", 3.917, 8.227, 29.016], ["Cu", 1.793, 1.927, 28.963], ["Cu", 1.824, 4.492, 28.997], ["Cu", 1.72, 6.974, 29.013], ["Cu", 8.341, 0.639, 28.992], ["Cu", 8.37, 3.2, 28.962], ["Cu", 8.285, 5.666, 28.909], ["Cu", 8.318, 8.19, 28.862], ["Cu", 6.867, 0.613, 31.007], ["Cu", 6.87, 3.147, 30.984], ["Cu", 6.862, 5.666, 30.979], ["Cu", 6.876, 8.212, 30.992], ["Cu", 4.694, 1.881, 31.016], ["Cu", 4.703, 4.403, 31.017], ["Cu", 4.701, 6.958, 31.036], ["Cu", 2.505, 0.638, 31.021], ["Cu", 2.505, 3.167, 31.025], ["Cu", 2.511, 5.707, 31.05], ["Cu", 2.485, 8.218, 31.054], ["Cu", 9.07, 1.898, 31.024], ["Cu", 9.07, 4.43, 31.017], ["Cu", 9.036, 6.942, 31.013], ["W", 6.154, 8.468, 19.499], ["W", 6.901, 2.946, 20.592], ["W", 1.812, 5.487, 21.469], ["B", 10.175, 5.912, 19.164], ["W", 8.547, 7.186, 19.828], ["W", 6.477, 5.54, 19.076], ["B", 4.189, 6.218, 25.327], ["B", 2.744, 3.586, 20.649], ["B", 8.157, 1.255, 25.076], ["W", 3.115, 3.497, 22.929], ["W", 6.648, 7.615, 22.091], ["W", 5.957, 7.425, 24.636], ["B", 3.48, 3.217, 25.223], ["W", 5.668, 1.387, 18.807], ["W", 3.657, 0.624, 16.95], ["B", 9.493, 4.063, 23.264], ["W", 8.872, 8.586, 24.148], ["W", 7.084, 0.781, 16.829], ["W", 6.313, 0.628, 21.625], ["W", 7.644, 7.589, 17.132], ["W", 5.294, 4.334, 24.49], ["W", 4.969, 4.687, 21.298], ["W", 8.207, 5.786, 24.163], ["W", 4.567, 1.427, 24.136], ["B", 9.785, 6.917, 25.292], ["W", 8.574, 0.795, 19.418], ["W", 2.922, 8.121, 24.783], ["W", 4.854, 6.867, 17.272], ["B", 3.006, 5.395, 16.65], ["W", 2.524, 2.128, 18.939], ["W", 1.439, 2.236, 24.631], ["B", 6.778, 5.37, 16.795], ["W", 0.877, 2.42, 21.619], ["W", 9.318, 3.929, 19.439], ["B", 2.702, 0.462, 25.222], ["B", 8.929, 7.146, 22.258], ["W", 3.968, 6.417, 23.014], ["W", 9.159, 5.435, 17.209], ["W", 1.964, 3.353, 16.734], ["W", 2.199, 7.4, 17.742], ["B", 4.107, 8.744, 18.459], ["B", 1.974, 7.34, 19.906], ["W", 2.179, 8.316, 21.846], ["W", 7.455, 2.86, 23.547], ["B", 10.307, 6.854, 23.474], ["W", 2.332, 0.405, 22.903], ["B", 8.704, 1.022, 23.4], ["W", 3.366, 4.9, 18.907], ["B", 1.863, 0.566, 20.557], ["B", 6.176, 5.691, 23.037], ["W", 4.121, 7.12, 20.187], ["W", 7.352, 3.269, 17.771], ["B", 5.461, 2.77, 22.505], ["W", 7.919, 5.089, 21.664], ["W", 3.905, 1.675, 21.199], ["W", 0.915, 0.943, 16.764], ["W", 4.761, 3.601, 17.059], ["B", 6.451, 1.759, 25.328], ["W", 2.267, 5.158, 24.744], ["B", 5.297, 3.587, 19.203]]}, "run_times": ["r²SCAN relaxation of a bulk crystal, in our DFT code (1 atoms): 5 s on 8 vCPUs (AMD EPYC).", "r²SCAN relaxation of the bulk crystals on their common plane lattice, in our DFT code (1 atoms): 6 s on 16 vCPUs (AMD EPYC).", "melting and quenching of the film with the learned potentials PET-MAD-XS and PET-MAD (200 atoms): 2,071 s on 16 vCPUs (AMD EPYC).", "r²SCAN relaxation of the stack, in our DFT code, 3 runs (200 atoms): 47 to 56 s each on one H200.", "r²SCAN single point, in our DFT code, 31 runs (42 to 200 atoms): 22 to 130 s each on one H200.", "search for the weakest rigid cut with the learned potentials PET-MAD-XS and PET-MAD, 3 runs (200 atoms): 190 to 257 s each on 16 vCPUs (AMD EPYC).", "r²SCAN relaxation of one of the parted halves, in our DFT code, 6 runs (42 to 158 atoms): 12 to 32 s each on one H200.", "PBEsol relaxation of a bulk crystal, in our DFT code (1 atoms): 5 s on 8 vCPUs (AMD EPYC).", "PBEsol single point, in our DFT code, 9 runs (42 to 200 atoms): 13 to 62 s each on one H200.", "RPBE relaxation of a bulk crystal, in our DFT code (1 atoms): 5 s on 8 vCPUs (AMD EPYC).", "RPBE single point, in our DFT code, 9 runs (42 to 200 atoms): 18 to 62 s each on one H200.", "r²SCAN transmission in our DFT code, 3 runs (340 atoms): 149 to 167 s each on one H200.", "PBEsol transmission in our DFT code (340 atoms): 123 s on one H200.", "LAK transmission in our DFT code (340 atoms): 199 s on one H200."]}